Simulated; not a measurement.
{"formula": "MgCdNp2O8", "space_group": "Cmmm", "property": "effective masses", "method": {"name": "r²SCAN without spin–orbit coupling or phonons, as the bare bands' conductivity masses, averaged over each edge's carriers at 300 K", "program": "The DFT code and BoltzTraP2 26.3.1"}, "notes": ["A carrier's mass is the harmonic mean over directions.", "The distance to the next band is the least at one k-point, among the states within 0.1 eV of the edge.", "The masses are averaged over magnetic domains.", "The moments are held in their order, which a real crystal may have lost at 300 K. Another order, even of nearly the same energy, can halve or double a heavy mass.", "In reality an actinide's 5f bands are much changed by spin–orbit coupling and by correlation, which are left out, so the figures for any edge that is made of them are only a rough guide.", "The remaining notes are on the crystal's structure and ground state.", "A partly filled 5f shell has several states in r²SCAN, and a calculation can end in one that is up to 0.1 eV per atom above the lowest, with another gap and another ranking of the magnetic orders.", "The ground state's moments on neptunium are the spins alone, without the orbital moments that spin–orbit coupling brings. The real moments on neptunium, and their order, may be quite different, or they may vanish.", "r²SCAN puts the filled 5f levels of neptunium too high and the empty ones too low, so the real gap may be much wider than r²SCAN's, as it was by 1.5 to 2 eV in our tests of three dioxides.", "With spin–orbit coupling a gap in r²SCAN is usually too narrow, so it needn't be nearer the real one than the gap without.", "r²SCAN can choose the wrong magnetic order, or give one to a crystal that really has none."], "caution": "Some of these results are doubtful; see the notes after them.", "structure": {"cell": {"a": 6.628, "b": 6.867, "c": 6.946}, "sites": [["Mg", "2a", 0, 0, 0], ["Cd", "2d", 0, 0, 0.5], ["Np", "4l", 0, 0.5, 0.2457], ["O", "4i", 0, 0.3094, 0], ["O", "4j", 0, 0.3182, 0.5], ["O", "8o", 0.2103, 0, 0.2346]], "relaxed_in": "r²SCAN", "starting_structure": "a calculated one from the Alexandria database"}, "values": {"electron_mass_mₑ": 3.9, "electron_masses_by_direction_mₑ": {"along c": 1.7, "along a": 10, "along b": 13}, "electron_density_of_states_mass_mₑ": 5.2, "effective_density_of_conduction_states_at_300_K_per_cm3": 3e+20, "distance_to_the_next_conduction_band_of_its_spin_eV": 0.0, "hole_mass_mₑ": 40, "hole_masses_by_direction_mₑ": {"along a": 37, "along b": 37, "along c": 45}, "hole_density_of_states_mass_mₑ": 20, "effective_density_of_valence_states_at_300_K_per_cm3": 2.3e+21, "distance_to_the_next_valence_band_of_its_spin_eV": 0.0}, "ground_state": {"method": "r²SCAN", "program": "dft", "energy_above_hull_meV_per_atom": 8, "magnetic_order": "antiferromagnetic"}, "notes_on_the_results": {"notes": ["The gap of these bands, 1.40 eV, is well under HSE06's, 3.20, so their edges may be other states than the real ones, or have other shapes.", "The magnetic cell is twice as large as the crystal's primitive cell. That folds the bands, so the next band can be the same one, brought from another wavevector."], "on_the_method": {"known_error": "We have no test on magnets or on bands as narrow as its electrons' and holes', whose masses depend strongly on the functional, and whose real carriers often hop as small polarons."}}, "run_times": {"this_property": ["r²SCAN single point with band energies, 5 runs (24 atoms, 128 k-points, spin-polarised): from 29 s (bands at 57 k-points) to 2.9 min (bands at 320 k-points) on 16 vCPUs, summing to 6.8 min.", "BoltzTraP2, band interpolation and Boltzmann transport (24 atoms, 16 bands, 301 irreducible k-points): 5 s on 4 vCPUs (Intel Xeon).", "Together these used 1.8 vCPU-hours."]}}